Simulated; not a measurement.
{"material": "KNbO₃/LaSc₀.₅Y₀.₅O₃ on LaScO₃(001)", "family": "junctions of perovskite oxides", "design": {"substrate": "LaScO3", "face": "001", "first": "KNbO3", "second": "LaSc0.5Y0.5O3"}, "junction": "KNbO₃/LaSc₀.₅Y₀.₅O₃ on LaScO₃(001)", "structure": "perovskite", "substrate": "LaScO₃", "face": "(001)", "method": {"program": "dft", "version": "0.2.0 for most permittivities and relaxations of superlattices", "settings": "PAW at 520 eV. Each layer is relaxed in r²SCAN as a strained bulk crystal. Its band edges are those of a dielectric-dependent hybrid, which is PBE0 with its share of exact exchange set once to the inverse of the layer's electronic permittivity in r²SCAN. r²SCAN adds the shifts from a finer k-mesh and from spin–orbit coupling. The potentials at the atoms of an r²SCAN superlattice line up the two layers, whose middles are held while the interfaces relax, and the barriers are the mean of its two interfaces'."}, "check_against_measurements": {"summary": "The barrier for holes was compared with five measured junctions (Schafranek et al., 2011; Treske et al., 2015; Baniecki et al., 2017; Kim et al., 2019; Hoffmann et al., 2026), which are too few for a verdict. Two of the five are photoemission values that their authors think 0.3 and 0.4 eV too small, and two more junctions were left out since laboratories disagree. Its mean error was 0.58 eV in a value, more than the measured values' mean size of 0.34 eV, and 0.43 eV in a change between two junctions, which beats predicting no change (0.73 eV) only through one of the five. Two barriers calculated as 1.1 eV were measured as 0.16 and 0.30 eV, and one calculated as −0.54 eV as 0.15 eV. HSE06, which hadn't been chosen beforehand, did better on the same five, with 0.37 eV in a value and 0.16 eV in a change. The barrier for electrons did worse than predicting no change, with a mean error of 1.2 eV on six junctions, whose values were derived from valence offsets and gaps, or from tunnelling fits that their authors call underestimates (Kim et al., 2017 and 2019; Cho et al., 2021). Alloys and the gaps are unchecked.", "properties": {"barrier for holes": {"bar": "missed, with too few cases, an error in a change of 0.43 eV, against a bar of 0.35 and 0.73 for predicting no change, and an error in a value of 0.58 eV, against a bar of 0.17", "least_change_taken_as_resolved": "0.75 eV"}}, "failed": {"barrier for electrons": "an error in a change of 0.83 eV, against a bar of 0.13 and 0.27 for predicting no change"}}, "warnings": "An alloy is one small ordered cell, the interfaces are undoped, and the atoms don't vibrate. Whether a layer could be grown, or would relax its strain, separate or take another structure, is untested. Each bulk layer keeps a centre of inversion, so a ferroelectric is calculated unpolarised. The superlattice's free planes can polarise. In five junctions with a titanate, barring their moves in the plane changed the r²SCAN line-up by up to 0.05 eV. Relaxed in the DFT code's r²SCAN, eleven alloys' lattice constants lay from 0.1% below to 0.8% above the interpolated ones, so an alloy's strains can be out by that much. Two B cations in equal amounts are in rock-salt order, whose gap may be far from a random alloy's. The layers share an AO plane at one interface and a BO₂ plane at the other, and the barriers are the mean of the two. Those planes leave no charge even where the cations' valences differ, so any electron gas is left out.", "definitions": "The barrier for electrons is the second layer's conduction edge less the first's, and that for holes is the first's valence edge less the second's. Of the four methods, the last is the result, and the only one that the check against measurements speaks of. The substrate only sets the lattice in the plane. Strain is positive under tension, against a lattice that in an alloy is interpolated linearly between calculated ones.", "barriers_from_the_first_layer_into_the_second_eV": {"r²SCAN": {"electrons": 2.931, "holes": 0.009}, "HSE06": {"electrons": 3.393, "holes": 0.039}, "dielectric-dependent hybrid": {"electrons": 3.491, "holes": 0.342}, "that hybrid with spin–orbit coupling": {"electrons": 3.535, "holes": 0.337}}, "calculated_alignment": "straddling (type I)", "layers": [{"material": "KNbO₃", "is_an_ordered_model_of_an_alloy": false, "strains_along_the_cell_vectors_in_the_plane_percent": [1.43, 1.43], "principal_strains_in_the_plane_percent": [1.43, 1.43], "strain_along_the_growth_percent": -0.52, "mean_bonds_A": {"Nb–O": 2.014}, "mean_B_O_B_angles_degrees": {"in the plane": 180.0, "across the plane": 180.0}, "electronic_permittivity_r2scan": 5.81, "share_of_exact_exchange": 0.172, "orbitals_of_the_edges_r2scan": {"valence": {"O 2p": 1.0}, "conduction": {"Nb 4d": 1.0}}, "gap_eV": {"r²SCAN": 1.857, "HSE06": 2.728, "dielectric-dependent hybrid": 2.822, "that hybrid with spin–orbit coupling": 2.785}, "structure_before_relaxing_A": {"symbols": ["O", "O", "O", "O", "O", "O", "O", "O", "O", "O", "O", "O", "Nb", "Nb", "Nb", "Nb", "K", "K", "K", "K"], "cell": [[5.733, 0.0, 0.0], [0.0, 5.733, 0.0], [0.0, 0.0, 7.924057]], "positions": [[1.289925, 1.576575, -0.19813], [4.156425, 1.289925, 0.19813], [1.576575, 4.443075, -0.19813], [4.443075, 4.156425, 0.19813], [0.286609, 0.0, 1.981014], [2.579891, 2.8665, 1.981014], [1.289925, 1.576575, 4.160158], [4.156425, 1.289925, 3.763899], [1.576575, 4.443075, 4.160158], [4.443075, 4.156425, 3.763899], [-0.286609, 0.0, 5.943043], [3.153109, 2.8665, 5.943043], [0.0, 0.0, 0.0], [2.8665, 2.8665, 0.0], [0.0, 0.0, 3.962029], [2.8665, 2.8665, 3.962029], [2.8665, 0.0, 1.981014], [0.0, 2.8665, 1.981014], [2.8665, 0.0, 5.943043], [0.0, 2.8665, 5.943043]]}, "structure_after_relaxing_A": {"symbols": ["O", "O", "O", "O", "O", "O", "O", "O", "O", "O", "O", "O", "Nb", "Nb", "Nb", "Nb", "K", "K", "K", "K"], "cell": [[5.733, 0.0, 0.0], [0.0, 5.733, 0.0], [0.0, 0.0, 7.950226]], "positions": [[1.433238, 1.433248, 7.949945], [4.299738, 1.433252, 0.000281], [1.433262, 4.299748, 7.949945], [4.299762, 4.299752, 0.000281], [0.000409, -3e-06, 1.987557], [2.866091, 2.866497, 1.987557], [1.433238, 1.433248, 3.975394], [4.299738, 1.433252, 3.974832], [1.433262, 4.299748, 3.975394], [4.299762, 4.299752, 3.974832], [5.732591, 3e-06, 5.96267], [2.866909, 2.866503, 5.96267], [-0.0, -0.0, 0.0], [2.8665, 2.8665, 0.0], [-0.0, 0.0, 3.975113], [2.8665, 2.8665, 3.975113], [2.866489, -2e-06, 1.987557], [1.1e-05, 2.866498, 1.987557], [2.866511, 2e-06, 5.96267], [-1.1e-05, 2.866502, 5.96267]]}}, {"material": "LaSc₀.₅Y₀.₅O₃", "is_an_ordered_model_of_an_alloy": true, "strains_along_the_cell_vectors_in_the_plane_percent": [-2.28, -2.28], "principal_strains_in_the_plane_percent": [-2.28, -2.28], "strain_along_the_growth_percent": 2.43, "mean_bonds_A": {"Sc–O": 2.105, "Y–O": 2.23}, "mean_B_O_B_angles_degrees": {"in the plane": 143.2, "across the plane": 144.6}, "electronic_permittivity_r2scan": 4.45, "share_of_exact_exchange": 0.225, "orbitals_of_the_edges_r2scan": {"valence": {"O 2p": 0.933, "Y 4p": 0.006, "La 5p": 0.022, "La 5d": 0.018, "La 4f": 0.009}, "conduction": {"O 2p": 0.024, "Sc 3d": 0.314, "Y 4d": 0.212, "La 5d": 0.108, "La 4f": 0.339}}, "gap_eV": {"r²SCAN": 4.797, "HSE06": 6.159, "dielectric-dependent hybrid": 6.655, "that hybrid with spin–orbit coupling": 6.657}, "structure_before_relaxing_A": {"symbols": ["O", "O", "O", "O", "O", "O", "O", "O", "O", "O", "O", "O", "Sc", "Y", "Y", "Sc", "La", "La", "La", "La"], "cell": [[5.733, 0.0, 0.0], [0.0, 5.733, 0.0], [0.0, 0.0, 8.41282]], "positions": [[1.289925, 1.576575, -0.210325], [4.156425, 1.289925, 0.210325], [1.576575, 4.443075, -0.210325], [4.443075, 4.156425, 0.210325], [0.286643, 0.0, 2.103205], [2.579857, 2.8665, 2.103205], [1.289925, 1.576575, 4.416735], [4.156425, 1.289925, 3.996084], [1.576575, 4.443075, 4.416735], [4.443075, 4.156425, 3.996084], [-0.286643, 0.0, 6.309615], [3.153143, 2.8665, 6.309615], [0.0, 0.0, 0.0], [2.8665, 2.8665, 0.0], [0.0, 0.0, 4.20641], [2.8665, 2.8665, 4.20641], [2.8665, 0.0, 2.103205], [0.0, 2.8665, 2.103205], [2.8665, 0.0, 6.309615], [0.0, 2.8665, 6.309615]]}, "structure_after_relaxing_A": {"symbols": ["O", "O", "O", "O", "O", "O", "O", "O", "O", "O", "O", "O", "Sc", "Y", "Y", "Sc", "La", "La", "La", "La"], "cell": [[5.733, 0.0, 0.0], [0.0, 5.733, 0.0], [0.112154, 0.0, 8.498237]], "positions": [[1.195281, 1.688053, 7.966086], [4.077474, 1.111182, 0.543774], [1.76768, 4.621818, 7.954463], [4.649874, 4.044947, 0.532151], [0.666989, 0.223535, 2.057682], [2.255588, 3.090035, 2.191437], [1.267051, 1.755318, 4.792893], [4.005704, 1.178447, 3.716968], [1.839451, 4.554553, 4.78127], [4.578103, 3.977682, 3.705345], [5.178165, -0.223535, 6.440556], [3.589566, 2.642965, 6.3068], [0.0, -0.0, -0.0], [2.8665, 2.8665, -0.0], [0.056077, -0.0, 4.249119], [2.922577, 2.8665, 4.249119], [2.98355, -0.24935, 2.140312], [-0.060973, 2.61715, 2.108806], [2.861604, 0.24935, 6.357925], [0.173127, 3.11585, 6.389431]]}}], "superlattice": {"thicknesses_A": {"KNbO₃": 21.9, "LaSc₀.₅Y₀.₅O₃": 27.6}, "atoms_held": [1, 3, 6, 8, 11, 14, 17, 20, 23, 26, 29, 31, 34, 36, 39, 42, 45, 48, 51, 53, 56, 59, 63, 66, 70, 73, 76, 79, 82, 85, 89, 92, 95, 98, 102, 105, 108, 111, 115, 118], "structure_before_relaxing_A": {"symbols": ["O", "O", "O", "O", "O", "O", "O", "O", "O", "O", "O", "O", "O", "O", "O", "O", "O", "O", "O", "O", "O", "O", "O", "O", "O", "O", "O", "O", "O", "O", "O", "O", "O", "Nb", "Nb", "Nb", "Nb", "Nb", "Nb", "Nb", "Nb", "Nb", "Nb", "Nb", "K", "K", "K", "K", "K", "K", "K", "K", "K", "K", "K", "O", "O", "O", "O", "O", "O", "O", "O", "O", "O", "O", "O", "O", "O", "O", "O", "O", "O", "O", "O", "O", "O", "O", "O", "O", "O", "O", "O", "O", "O", "O", "O", "O", "O", "O", "O", "O", "O", "O", "Sc", "Sc", "Sc", "Y", "Y", "Y", "Y", "Y", "Y", "Y", "Sc", "Sc", "Sc", "La", "La", "La", "La", "La", "La", "La", "La", "La", "La", "La", "La", "La"], "cell": [[5.733, 0.0, 0.0], [0.0, 5.733, 0.0], [0.3645, 0.0, 49.482392]], "positions": [[1.797738, 1.433248, 49.482111], [1.433238, 1.433248, 7.949945], [1.433238, 1.433248, 15.900171], [4.299738, 1.433252, 7.950507], [4.299738, 1.433252, 15.900733], [1.797762, 4.299748, 49.482111], [1.433262, 4.299748, 7.949945], [1.433262, 4.299748, 15.900171], [4.299762, 4.299752, 7.950507], [4.299762, 4.299752, 15.900733], [5.733409, 5.732997, 1.987557], [5.733409, 5.732997, 9.937783], [5.733409, 5.732997, 17.888009], [2.866091, 2.866497, 1.987557], [2.866091, 2.866497, 9.937783], [2.866091, 2.866497, 17.888009], [1.433238, 1.433248, 3.975394], [1.433238, 1.433248, 11.92562], [1.433238, 1.433248, 19.875846], [4.299738, 1.433252, 3.974832], [4.299738, 1.433252, 11.925058], [4.299738, 1.433252, 19.875284], [1.433262, 4.299748, 3.975394], [1.433262, 4.299748, 11.92562], [1.433262, 4.299748, 19.875846], [4.299762, 4.299752, 3.974832], [4.299762, 4.299752, 11.925058], [4.299762, 4.299752, 19.875284], [5.732591, 3e-06, 5.96267], [5.732591, 3e-06, 13.912896], [2.866909, 2.866503, 5.96267], [2.866909, 2.866503, 13.912896], [2.866909, 2.866503, 21.863122], [-0.0, -0.0, -0.0], [5.733, -0.0, 7.950226], [5.733, -0.0, 15.900452], [2.8665, 2.8665, 7.950226], [2.8665, 2.8665, 15.900452], [5.733, -0.0, 3.975113], [5.733, -0.0, 11.925339], [5.733, -0.0, 19.875565], [2.8665, 2.8665, 3.975113], [2.8665, 2.8665, 11.925339], [2.8665, 2.8665, 19.875565], [2.866489, 5.732998, 1.987557], [2.866489, 5.732998, 9.937783], [2.866489, 5.732998, 17.888009], [5.733011, 2.866498, 1.987557], [5.733011, 2.866498, 9.937783], [5.733011, 2.866498, 17.888009], [2.866511, 2e-06, 5.96267], [2.866511, 2e-06, 13.912896], [5.732989, 2.866502, 5.96267], [5.732989, 2.866502, 13.912896], [5.732989, 2.866502, 21.863122], [1.111165, 1.688053, 23.45553], [1.223319, 1.688053, 31.953767], [1.335473, 1.688053, 40.452004], [4.105512, 1.111182, 24.531455], [4.217666, 1.111182, 33.029692], [4.32982, 1.111182, 41.527929], [4.077474, 1.111182, 0.543774], [1.683564, 4.621818, 23.443907], [1.795718, 4.621818, 31.942144], [1.907872, 4.621818, 40.440381], [4.677912, 4.044947, 24.519832], [4.790066, 4.044947, 33.018069], [4.90222, 4.044947, 41.516306], [4.649874, 4.044947, 0.532151], [0.695027, 0.223535, 26.045363], [0.807181, 0.223535, 34.5436], [0.919335, 0.223535, 43.041837], [2.283626, 3.090035, 26.179118], [2.39578, 3.090035, 34.677355], [2.507934, 3.090035, 43.175592], [1.295089, 1.755318, 28.780574], [1.407243, 1.755318, 37.278811], [1.519397, 1.755318, 45.777048], [4.033742, 1.178447, 27.704649], [4.145896, 1.178447, 36.202886], [4.25805, 1.178447, 44.701123], [1.867489, 4.554553, 28.768951], [1.979643, 4.554553, 37.267188], [2.091797, 4.554553, 45.765425], [4.606141, 3.977682, 27.693026], [4.718295, 3.977682, 36.191263], [4.830449, 3.977682, 44.6895], [5.094049, 5.509465, 21.93], [5.206203, 5.509465, 30.428237], [5.318357, 5.509465, 38.926474], [5.430511, 5.509465, 47.424711], [3.617604, 2.642965, 30.294481], [3.729758, 2.642965, 38.792718], [3.841912, 2.642965, 47.290955], [5.761038, -0.0, 23.987681], [5.873192, -0.0, 32.485918], [5.985346, -0.0, 40.984155], [2.894538, 2.8665, 23.987681], [3.006692, 2.8665, 32.485918], [3.118846, 2.8665, 40.984155], [2.8665, 2.8665, -0.0], [5.817115, -0.0, 28.2368], [5.929269, -0.0, 36.735037], [6.041423, -0.0, 45.233274], [2.950615, 2.8665, 28.2368], [3.062769, 2.8665, 36.735037], [3.174923, 2.8665, 45.233274], [3.011588, 5.48365, 26.127993], [3.123742, 5.48365, 34.62623], [3.235896, 5.48365, 43.124467], [5.700065, 2.61715, 26.096487], [5.812219, 2.61715, 34.594724], [5.924373, 2.61715, 43.092961], [2.777488, 0.24935, 21.847369], [2.889642, 0.24935, 30.345606], [3.001796, 0.24935, 38.843843], [3.11395, 0.24935, 47.34208], [5.934165, 3.11585, 30.377112], [0.313319, 3.11585, 38.875349], [0.425473, 3.11585, 47.373586]]}, "structure_after_relaxing_A": {"symbols": ["O", "O", "O", "O", "O", "O", "O", "O", "O", "O", "O", "O", "O", "O", "O", "O", "O", "O", "O", "O", "O", "O", "O", "O", "O", "O", "O", "O", "O", "O", "O", "O", "O", "Nb", "Nb", "Nb", "Nb", "Nb", "Nb", "Nb", "Nb", "Nb", "Nb", "Nb", "K", "K", "K", "K", "K", "K", "K", "K", "K", "K", "K", "O", "O", "O", "O", "O", "O", "O", "O", "O", "O", "O", "O", "O", "O", "O", "O", "O", "O", "O", "O", "O", "O", "O", "O", "O", "O", "O", "O", "O", "O", "O", "O", "O", "O", "O", "O", "O", "O", "O", "Sc", "Sc", "Sc", "Y", "Y", "Y", "Y", "Y", "Y", "Y", "Sc", "Sc", "Sc", "La", "La", "La", "La", "La", "La", "La", "La", "La", "La", "La", "La", "La"], "cell": [[5.733, 0.0, 0.0], [0.0, 5.733, 0.0], [0.3645, 0.0, 49.482392]], "positions": [[1.46959, 1.526576, 48.90805], [1.433238, 1.433248, 7.949945], [1.388983, 1.422454, 15.88153], [4.299738, 1.433252, 7.950507], [4.258192, 1.459714, 15.926994], [1.888149, 4.587724, 48.86786], [1.433262, 4.299748, 7.949945], [1.394098, 4.317326, 15.87902], [4.299762, 4.299752, 7.950507], [4.250232, 4.286301, 15.927524], [5.861371, 5.755828, 1.901838], [5.733409, 5.732997, 9.937783], [5.780833, 5.714771, 17.890962], [2.700678, 2.869718, 2.12374], [2.866091, 2.866497, 9.937783], [2.749044, 2.853101, 17.886496], [1.401884, 1.391458, 4.03898], [1.433238, 1.433248, 11.92562], [1.415332, 1.400771, 20.046909], [4.287191, 1.433275, 3.959243], [4.299738, 1.433252, 11.925058], [4.26706, 1.396943, 19.739266], [1.390605, 4.322208, 4.032252], [1.433262, 4.299748, 11.92562], [1.518895, 4.3742, 20.064138], [4.288083, 4.287261, 3.958351], [4.299762, 4.299752, 11.925058], [4.299089, 4.288859, 19.758519], [5.698064, -0.003221, 5.968223], [5.732591, 3e-06, 13.912896], [2.845701, 2.865887, 5.98986], [2.866909, 2.866503, 13.912896], [3.139395, 2.729462, 21.736788], [-0.099415, -0.00414, -0.037362], [5.733, 0.0, 7.950226], [5.893561, 0.007345, 15.910533], [2.8665, 2.8665, 7.950226], [3.013293, 2.875711, 15.894511], [5.900396, -0.008621, 4.010797], [5.733, 0.0, 11.925339], [5.676492, 0.173702, 19.91068], [3.039978, 2.856966, 3.978135], [2.8665, 2.8665, 11.925339], [2.892104, 3.061444, 19.862884], [2.904433, 5.709779, 2.068168], [2.866489, 5.732998, 9.937783], [2.883703, 5.786666, 17.853648], [5.770944, 2.833023, 2.060098], [5.733011, 2.866498, 9.937783], [5.771989, 2.910722, 17.872528], [2.910237, -0.003076, 5.996037], [2.866511, 2e-06, 13.912896], [5.774403, 2.863875, 5.998299], [5.732989, 2.866502, 13.912896], [5.776721, 3.015034, 21.931364], [1.301102, 1.550937, 23.569118], [1.223319, 1.688053, 31.953767], [1.335835, 1.689741, 40.442915], [4.164209, 1.095204, 24.374854], [4.217666, 1.111182, 33.029692], [4.331608, 1.114987, 41.512428], [4.058035, 1.037424, -0.037487], [1.865842, 4.707919, 23.573757], [1.795718, 4.621818, 31.942144], [1.907149, 4.621923, 40.432223], [4.709333, 4.067623, 24.562575], [4.790066, 4.044947, 33.018069], [4.899409, 4.049105, 41.504113], [4.707399, 4.035782, -0.007887], [0.701195, 0.205946, 26.067919], [0.807181, 0.223535, 34.5436], [0.923515, 0.226568, 42.995153], [2.309579, 3.097059, 26.187115], [2.39578, 3.090035, 34.677355], [2.508882, 3.090289, 43.137635], [1.319558, 1.748874, 28.78468], [1.407243, 1.755318, 37.278811], [1.492114, 1.77078, 45.704245], [4.058277, 1.192188, 27.657602], [4.145896, 1.178447, 36.202886], [4.238032, 1.15511, 44.694741], [1.869473, 4.544095, 28.784974], [1.979643, 4.554553, 37.267188], [2.116652, 4.58103, 45.672438], [4.628094, 3.974775, 27.699659], [4.718295, 3.977682, 36.191263], [4.856284, 3.945667, 44.688785], [5.355926, 5.698855, 21.798672], [5.207162, 5.51183, 30.431656], [5.318357, 5.509465, 38.926474], [5.51785, 5.562693, 47.328434], [3.630933, 2.637183, 30.295055], [3.729758, 2.642965, 38.792718], [3.750391, 2.684114, 47.213322], [5.866393, -0.022921, 24.034609], [5.873192, 0.0, 32.485918], [5.983123, 0.001227, 40.961455], [2.910711, 2.87521, 24.028492], [3.006692, 2.8665, 32.485918], [3.121092, 2.867321, 40.964132], [2.843869, 2.906988, -0.060571], [5.826838, 0.002398, 28.240557], [5.929269, 0.0, 36.735037], [6.058971, -0.005792, 45.159349], [2.972955, 2.873298, 28.237664], [3.062769, 2.8665, 36.735037], [3.149859, 2.868041, 45.178867], [3.045545, 5.504065, 26.067439], [3.123742, 5.48365, 34.62623], [3.233154, 5.480505, 43.096097], [5.733958, 2.625573, 26.09404], [5.812219, 2.61715, 34.594724], [5.927659, 2.61398, 43.06334], [2.799171, 0.265307, 21.993876], [2.890523, 0.248495, 30.346711], [3.001796, 0.24935, 38.843843], [3.135665, 0.252852, 47.271891], [5.945, 3.118073, 30.36873], [0.313319, 3.11585, 38.875349], [0.34707, 3.089805, 47.300548]]}}, "run_times": ["r²SCAN relaxation of a strained layer in the DFT code, 4 runs (20 atoms): 23 to 81 s each on 16 vCPUs (AMD EPYC, Intel Xeon).", "r²SCAN bands and permittivity of a strained layer in the DFT code, 2 runs (20 atoms): 54 to 118 s each on 16 vCPUs (AMD EPYC, Intel Xeon).", "r²SCAN, HSE06, dielectric-dependent hybrid and spin–orbit levels of a strained layer in the DFT code, 2 runs (20 atoms): 97 to 166 s each on 16 vCPUs (AMD EPYC).", "r²SCAN relaxation of the superlattice (120 atoms): 314 s on 16 vCPUs (Intel Xeon)."]}